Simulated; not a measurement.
{"formula": "Ba2Au4In2Ga", "space_group": "I4/mmm", "property": "plasma frequency and Fermi velocity", "method": {"name": "r²SCAN", "program": "The DFT code and BoltzTraP2 26.3.1", "known_error": "In our tests on 28 metals, its plasma frequencies missed the measured ones by 13% in the median and were mostly too high, most of all in the magnets Fe and FeSn, at 1.7 and 2.6 times the measured."}, "notes": ["BoltzTraP2 interpolated the bands from 1470 irreducible k-points. The sums over the Fermi surface are at 300 K, without spin–orbit coupling. The plasma frequency is Drude's, unscreened. All electrons are taken to have one mean free path λ, which isn't calculated. Correlations that make electrons heavier are left out."], "structure": {"cell": {"a": 7.184, "c": 9.089}, "sites": [["Ba", "4d", 0, 0.5, 0.25], ["Au", "8h", 0.2555, 0.2555, 0], ["In", "4e", 0, 0, 0.3306], ["Ga", "2a", 0, 0, 0]], "relaxed_in": "r²SCAN", "starting_structure": "a calculated one from the Alexandria database"}, "values": {"plasma_frequency_eV": 4.96, "rms_fermi_velocity_1e5_m_per_s": 7.73, "resistivity_times_mean_free_path_1e-16_ohm_m2": 16.6, "lowest_plasma_frequency_eV": 4.83, "highest_plasma_frequency_eV": 5.2, "resistivity_times_mean_free_path_along_best_axis_1e-16_ohm_m2": 14.7, "resistivity_times_mean_free_path_along_worst_axis_1e-16_ohm_m2": 17.7}, "ground_state": {"method": "r²SCAN", "program": "dft", "energy_above_hull_meV_per_atom": 122, "magnetic_order": "none"}, "notes_on_the_results": {"notes": ["The plasma frequency is 4.83 eV in the ab plane and 5.20 along c, with a root mean square of 4.96. On their own k-mesh, these sums have 0.41 states per eV and atom at the Fermi level.", "The resistivity times λ is 17.7 × 10⁻¹⁶ Ω m² in the ab plane and 14.7 along c, with a harmonic mean of 16.6."]}, "run_times": {"this_property": ["r²SCAN single point with band energies (9 atoms, 192 k-points, bands at 40 k-points): 36 s on 4 vCPUs (Intel Xeon).", "r²SCAN single point with band energies, 9 runs (9 atoms, 192 k-points): from 8 s (bands at 102 k-points) to 97 s (bands at 550 k-points) on 16 vCPUs, summing to 6.5 min.", "BoltzTraP2, band interpolation and Boltzmann transport, 5 runs (9 atoms, 6 bands): from 9 s (40 irreducible k-points) to 27 s (1,470 irreducible k-points) on 4 vCPUs (AMD EPYC), summing to 73 s.", "Together these used 1.9 vCPU-hours."]}}